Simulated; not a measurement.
{"formula": "Fr2AuAsCl6", "space_group": "Fm-3m", "property": "spin–orbit splittings at the band edges", "method": {"name": "r²SCAN with spin–orbit coupling", "program": "dft", "known_error": "In our tests on 11 semiconductors with no atom heavier than tellurium, r²SCAN's split-off energies were typically 5% under the measured ones (in Carrier and Wei, arXiv:cond-mat/0403409), while its gaps are usually too narrow, and its spin splittings have had only one test against measurement (Sakano et al., arXiv:1205.3005)."}, "notes": ["The bands, and so the gap, were made self-consistent with spin–orbit coupling, with no atom moved.", "The crystal has an inversion, which with time reversal keeps every level twofold, so no band's spins are split.", "The remaining notes are on the crystal's structure and ground state.", "Nearly all the compounds of Fr from which the hull is built are copies of like elements' compounds, so a missing competing phase is likelier than usual."], "caution": "The crystal's structure or ground state is in some doubt; see the notes after the results.", "structure": {"cell": {"a": 10.385}, "sites": [["Fr", "8c", 0.25, 0.25, 0.25], ["As", "4a", 0, 0, 0], ["Au", "4b", 0.5, 0.5, 0.5], ["Cl", "24e", 0.2426, 0, 0]], "relaxed_in": "r²SCAN+rVV10", "starting_structure": "a guess, made by putting other elements into a known structure and scaling its cell"}, "values": {"r²SCAN_gap_without_the_coupling_eV": 0.23, "r²SCAN_gap_with_the_coupling_eV": 0.14, "valence_top_at": "X", "conduction_bottom_at": "L", "valence_spin_splitting_meV": 0, "valence_spin_splitting_coefficient_α_eV_Å": 0, "conduction_spin_splitting_meV": 0, "conduction_spin_splitting_coefficient_α_eV_Å": 0}, "ground_state": {"method": "r²SCAN+rVV10", "program": "dft", "energy_above_hull_meV_per_atom": 91, "magnetic_order": "none"}, "notes_on_the_results": {"notes": ["Without the coupling, neither edge is a threefold level that lies clear of the other bands, so no split-off energy is given.", "The remaining notes are on the crystal's structure and ground state.", "In r²SCAN+rVV10, a gap as narrow as this crystal's is often half the real one, or less."]}, "run_times": {"this_property": ["r²SCAN single point, 2 runs (10 atoms): 4 s (3×3×3 k-mesh) and 13 s (5×5×5 k-mesh) on 4 vCPUs (Intel Xeon).", "r²SCAN single point with band energies, 3 runs (10 atoms, 5×5×5 k-mesh): from 15 s (bands at 34 k-points) to 36 s (bands at 48 k-points) on 4 vCPUs (Intel Xeon), summing to 68 s.", "r²SCAN+SOC single point with band energies (10 atoms, 4×4×4 k-mesh, with a search for the band edges over many further k-points): 94 s on 16 vCPUs (Intel Xeon).", "Together these used 31 vCPU-minutes."]}}